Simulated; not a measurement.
{"film": "amorphous In–Ga–Zn oxide (In:Ga:Zn = 4:2:3)", "defect": "two H in an oxygen vacancy", "series": "Pairs of H in oxygen vacancies in amorphous In–Ga–Zn oxide (In:Ga:Zn = 4:2:3), from site to site", "method": "Plane-wave PAW DFT in our DFT code, at the one k-point (¼, ¼, ¼) and at the film's own fixed lattice. r²SCAN found the structures, with the middle of a smooth cutoff at 330 eV in the searches and then at 540 eV. HSE06, DD-PBE0 and HISS are single points at those structures, at 510 eV. DD-PBE0 has 1/ε∞ = 0.267 of exact exchange, by the film's calculated ε∞, and HISS is a double range-separated hybrid. An even number of electrons was relaxed without spin, and then tested for a lower magnetic state in r²SCAN, but in the hybrids only at saddles with a narrow gap. \"HSE06, relaxed\" is no single point, but has each structure converged again in HSE06. At each charge DFT relaxed starting structures about the site, and for a full shell that stayed there a learned potential proposed more. The lowest form at the site was taken, which needn't be the lowest in the cell. Where hops were searched, it then settled, step by step, into any lower minimum that it reaches with its electrons kept, either over less than 0.2 eV or, if that minimum is no hop away, by a way no higher than its lowest hop. Values are for the settled form unless they say otherwise. At charge 0 only forms with both H on metals were searched, and others may lie lower. At +2, which was searched less widely, the pair is H₂, or one H on metal with a hydroxyl near it. A formation energy has the Fermi level at the conduction edge, counts O from ½O₂ and H from ½H₂ at rest, and has Kumagai and Oba's correction for a charge's images. A level (q/q′) is the Fermi level at which those charges tie. Levels are counted from the same method's conduction edge in the perfect cell, with its atoms at rest, so a negative one is in the gap and a positive one in the band. That edge is at Γ, from a 2×2×2 mesh. Electrons that spread over more than a quarter of the atoms are the band's, and give no value. Atoms' shares and charges, lengths and harmonic wavenumbers are r²SCAN's. A free energy adds the ideal gas and three modes for each atom that comes or goes, and no other change in the film's vibrations or edges. To see whether the glass itself had relaxed, each full shell's form was undone, with any missing O put back in the best of up to 25 holes. A form one hop away wasn't, and may include such a gain. It's the end of one of the lowest few hops, and others may end lower. In, Ga and Zn count as bonded to O within 2.65, 2.35 and 2.5 Å, and to H within 2.45, 2.2 and 2.25. A bond to O is broken or made if it passes that by 0.15 Å on both sides. Coordinates are in Å from the O, the vacant site, the H or the middle of two H.", "film's_making": "The film is modelled by 6 cubic, periodic and stoichiometric cells of 168 atoms, with no surface and no hydrogen of their own. A learned potential cooled each from a melt, at 10 K/ps from 1,900 to 700 K, at no pressure. 2 more of this film's cells were dropped for beginning to crystallise. r²SCAN relaxed the cells to zero pressure, though a cube keeps a shear stress of about 1 GPa, and aged them: it put a vacancy (neutral, and +2) or a proton at each O, or a hydride beside each metal atom, relaxed, undid that and relaxed again, and kept any form that was over 0.04 eV lower with no O–O or metal–metal bond. A wider search can still find lower ones. A sputtered or ALD film isn't made so, and its structure may differ.", "known_errors": "At 34 sites r²SCAN's search was repeated with twice the effort and another seed. Of their 60 forms, 49 kept their energy within 0.05 eV. Seven came out lower, by up to 0.4 eV (about 30% of r²SCAN's gap), and four higher, by up to 0.75. Forms in five compositions were relaxed again in cells eight times as large, in r²SCAN at the lower cutoff and with no new search. Some bare vacancies then gave their electrons to the band, and fell by 0.4 to 1.5 eV (30% of r²SCAN's gap or more), so the small cell can hold forms that a film wouldn't. They were all three neutral ones whose filled level lay within 0.3 eV of the conduction edge, three of 13 from there to 0.7, and seven of nine at +1 within 0.6, but none of 13 deeper forms. With electrons kept at the defect, 39 levels moved by 0.05 eV (root mean square; 4% of that gap), and 81 formation energies by 0.06, but 20 others, in which more than five atoms move over 0.5 Å, by 0.18 (15%). At the same structures, 16 r²SCAN levels differed in VASP by 0.04 eV, and 40 formation energies by 0.07 (root mean squares; 3 and 5% of the gap). From each method's conduction edge, 29 levels lay on average 0.57 eV higher in r²SCAN than in the RPA with G₀W₀'s edge, and 0.40 higher in HSE06 (19 and 14% of G₀W₀'s gap). DD-PBE0's and HISS's differed from the RPA's by 2 and 5% of it (root mean squares), though their gaps are 17% wider.", "lab_check": "We found no measured thermodynamic level or formation energy of this defect in an amorphous film, so those and their trends with composition are unchecked. HSE06's gap of amorphous InGaZnO₄ is 21% under measured ones, and DD-PBE0's and HISS's are 8 to 9% over.", "cell": {"atoms": "In32 Ga16 Zn24 O96", "side_Å": 13.0, "film's_density_g/cm³": 6.04}, "site": "cell 3, site 76 (In4), an O that was chosen at random, apart from its cell's others, but its defect then led to a lower form of the cell, in which it needn't be a typical one", "that_O_in_the_perfect_film": {"its_metals_(and_how_many_O_each_has)": "In at 2.09 Å (6 O), In at 2.19 Å (6 O), In at 2.24 Å (5 O), In at 2.28 Å (6 O)", "Bader_charge_e": -1.29, "electron's_potential_energy_over_the_mean_at_O_eV": 0.42, "atoms_within_3.5_Å_xyz": "O 0.00 0.00 0.00; In 0.69 1.37 1.42; In -1.73 1.02 -0.88; In 1.32 0.08 -1.81; In -1.17 -1.43 1.34; O -0.09 1.50 -2.32; O -2.60 0.04 0.96; O 0.86 -2.00 -1.81; O -1.01 2.67 0.44; O 0.04 -0.31 2.97; O 2.41 0.11 1.82; O 0.53 -2.59 1.52; O 2.90 1.14 -0.83; O -1.71 -2.77 -0.32; O -2.33 -0.45 -2.27; In -1.16 -2.10 -2.29"}, "cell's_gap_eV": {"r²SCAN": 1.27, "HSE06": 2.36, "DD-PBE0": 3.21, "HISS": 3.25, "HSE06, relaxed": 2.39}, "calculated_static_permittivity_in_the_correction": 13.1, "charges": [{"charge": "+2", "starting_structures": "31, of which 1 went to another place or bonding", "hydrogen_is": "one H on metal and a hydroxyl", "hydrogen": [{"nearest_O_Å": 2.61, "its_metals": "In at 1.93 Å (5 O), In at 2.16 Å (4 O)", "other_H_Å": 3.403, "Bader_charge_e": -0.49}, {"nearest_O_Å": 0.972, "next_O_Å": 2.64, "between_those_O_Å": 3.5, "nearest_O's_metals": "In at 2.20 Å (5 O), In at 2.25 Å (5 O)", "other_H_Å": 3.403, "Bader_charge_e": 0.58}], "from_the_chosen_site_Å": 1.81, "film's_change": {"furthest_move": "O by 0.37 Å", "bonds_made": "1 Zn–O"}, "atoms_within_3.5_Å_xyz": "O -0.97 0.11 0.70; H 1.65 0.38 -0.20; H -1.65 -0.38 0.20; In 0.52 -1.42 1.24; In 0.14 1.39 -1.39; O 0.00 -2.51 -0.53; O -0.54 -0.20 -2.50; O 0.79 2.84 0.06; O 1.74 -0.11 2.54; In 2.42 1.60 1.08; In 0.61 -1.88 -2.52; O -1.48 2.64 -1.34; In -2.06 1.06 2.42", "H's_wavenumbers_cm⁻¹": [3660, 1147, 910, 898, 696, 671], "formation_energy_eV": {"r²SCAN": 1.83, "HSE06": 1.88, "DD-PBE0": 2.61, "HISS": 2.74, "HSE06, relaxed": 1.99}, "of_which_the_images'_correction_in_r²SCAN_eV": 0.43, "to_add_for_a_free_energy_eV": {"for its H, against 0.05 bar of H₂": {"100 °C": 0.73}, "note": "Those two gases can't be in equilibrium together. In H₂, water sets a far lower potential for O, which wasn't calculated."}}, {"charge": "+1", "starting_structures": "2, of which 1 trapped their charge elsewhere in the film and 1 gave electrons to the conduction band", "no_form": "r²SCAN found none here, and the hybrids weren't tried."}, {"charge": "0", "starting_structures": "39, of which 3 went to another place or bonding", "hydrogen_is": "two H on metals", "hydrogen": [{"nearest_O_Å": 2.62, "its_metals": "In at 1.85 Å (5 O), In at 2.23 Å (5 O)", "other_H_Å": 2.596, "Bader_charge_e": -0.49}, {"nearest_O_Å": 2.445, "its_metals": "In at 1.73 Å (3 O), In at 2.26 Å (5 O)", "other_H_Å": 2.596, "Bader_charge_e": -0.38}], "from_the_chosen_site_Å": 1.17, "film's_change": {"furthest_move": "O by 1.80 Å", "move_over_0.5_Å": "4 O, 1 Zn and 1 In", "bonds_broken": "3 In–O and 2 Zn–O", "bonds_made": "2 In–O and 2 Zn–O"}, "atoms_within_3.5_Å_xyz": "H -0.39 0.70 1.02; H 0.39 -0.70 -1.02; In 1.09 0.89 -1.16; O -0.38 2.32 -1.03; In -1.68 -1.48 -1.48; In -2.19 1.61 0.06; O -2.48 0.37 -1.56; In 0.09 1.88 2.36; O 2.71 1.63 -0.03; In -1.83 -1.08 2.36; O -2.42 -2.00 0.50; O -0.19 -2.29 2.22; Zn 3.04 0.22 1.24; O -0.31 -3.01 -1.41; O 2.72 -1.68 1.05; In 0.47 -3.33 0.60; O 1.91 0.79 2.78", "H's_wavenumbers_cm⁻¹": [1749, 1343, 839, 720, 558, 462], "formation_energy_eV": {"r²SCAN": 3.74, "HSE06": 3.31, "DD-PBE0": 3.28, "HISS": 3.2, "HSE06, relaxed": 3.3}, "to_add_for_a_free_energy_eV": {"note": "Those two gases can't be in equilibrium together. In H₂, water sets a far lower potential for O, which wasn't calculated."}}], "level_(+2/0)_from_the_conduction_edge_eV": {"r²SCAN": 0.96, "HSE06": 0.71, "DD-PBE0": 0.34, "HISS": 0.23, "HSE06, relaxed": 0.65}, "stable_charge_at_the_conduction_edge,_before_any_hop": {"r²SCAN": "+2", "HSE06": "+2", "DD-PBE0": "+2", "HISS": "+2", "HSE06, relaxed": "+2"}, "those_methods_agree_on_it": true, "formation_energy_of_this_site's_vacancy_with_no_H,_before_any_settling_elsewhere,_by_charge_eV": {"+2": {"r²SCAN": 2.53, "HSE06": 2.61, "DD-PBE0": 3.37, "HISS": 3.58, "HSE06, relaxed": 2.72}}, "energy_of_filling_it_from_H₂,_for_each_H,_with_electrons_at_the_conduction_edge_eV": {"from charge +2 to 0": {"r²SCAN": 0.61, "HSE06": 0.35, "DD-PBE0": -0.04, "HISS": -0.19, "HSE06, relaxed": 0.29}}, "notes": ["Adding this defect and undoing it lowered the cell by 0.84 eV in r²SCAN, so the search began again from the lower cell, in which the chosen O may have moved, and all values are counted from that."], "note_on_the_runs": "A run of rough relaxations has up to four, with the time of all and the steps of the longest.", "run_times": ["rough r²SCAN relaxations of a search, in our DFT code, 89 runs (168 to 169 atoms): 56 to 974 s each on 8 vCPUs (AMD EPYC).", "relaxations with a learned potential, and not DFT, 6 runs (169 atoms): 4 to 8 s each on one shared H100.", "r²SCAN relaxation and single point, in our DFT code, 6 runs (168 to 169 atoms): 205 to 331 s each on 8 vCPUs (AMD EPYC).", "single points in HSE06, DD-PBE0, HISS, with the search for lower states, in our DFT code, 3 runs (168 to 169 atoms): 43 to 53 s each on one H200.", "HSE06 relaxation and single point, in our DFT code, 3 runs (168 to 169 atoms): 23 to 27 s each on one H200.", "r²SCAN force constants by finite differences, in our DFT code, 3 runs (168 to 169 atoms): 226 to 703 s each on 8 vCPUs (AMD EPYC).", "the molecule O₂ in each method, in our DFT code (2 atoms): 291 s on 8 vCPUs (AMD EPYC).", "the molecule H₂ in each method, in our DFT code (2 atoms): 179 s on 8 vCPUs (AMD EPYC).", "single points in r²SCAN, HSE06, DD-PBE0, HISS, with the search for lower states, in our DFT code (168 atoms): 140 s on one H200.", "single points in HSE06, with the search for lower states, in our DFT code (168 atoms): 44 s on one H200."]}